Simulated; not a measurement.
{"formula": "Mn3(SeO3)4", "space_group": "P-1", "property": "Bader charges", "method": {"name": "r²SCAN+U+rVV10 (U = 1.7 eV on Mn), with Bader's analysis of the density", "program": "our DFT code", "known_error": "In our tests on over 100 crystals, our DFT code's and VASP's mean charges of an element differed by 0.01 e in the median, and by about 0.3 e at most, in perchlorates, where our DFT code's match a calculation with all the electrons."}, "notes": ["Sites are numbered by element in the order of the structure's list, and are given only where an element's atoms differ by 0.05 e or more.", "A Bader charge is not an oxidation state: in a salt it's usually smaller, and in an alloy it also counts how the atoms share the space.", "Our own script averages the atoms' charges, and gives any maximum of the density on a bond between two like atoms of a non-metal or metalloid to those atoms.", "The remaining notes are on the crystal's structure and ground state.", "In our tests on oxides, the gap in r²SCAN with a U missed measured ones by 0.5 eV on average, and was about as often too wide as too narrow.", "r²SCAN+U+rVV10 can choose the wrong magnetic order, or give one to a crystal that really has none."], "caution": "The crystal's structure or ground state is in some doubt; see the notes after the results.", "structure": {"cell": {"a": 8.277, "b": 8.245, "c": 9.957, "alpha": 73.1, "beta": 93.73, "gamma": 57.71}, "sites": [["Mn", "1a", 0, 0, 0], ["Mn", "1b", 0, 0, 0.5], ["Mn", "2i", 0.0686, 0.2487, 0.2304], ["Mn", "2i", 0.0629, 0.6103, 0.3235], ["Se", "2i", 0.2697, 0.1933, 0.9644], ["Se", "2i", 0.2941, 0.1272, 0.5695], ["Se", "2i", 0.3071, 0.6766, 0.8355], ["Se", "2i", 0.3542, 0.7174, 0.329], ["O", "2i", 0.0479, 0.4216, 0.8647], ["O", "2i", 0.1018, 0.102, 0.6017], ["O", "2i", 0.1039, 0.7495, 0.9132], ["O", "2i", 0.1501, 0.7973, 0.1931], ["O", "2i", 0.141, 0.7261, 0.6745], ["O", "2i", 0.2011, 0.2799, 0.3846], ["O", "2i", 0.2206, 0.31, 0.6372], ["O", "2i", 0.2366, 0.9143, 0.3942], ["O", "2i", 0.2159, 0.0209, 0.9587], ["O", "2i", 0.2801, 0.1765, 0.1409], ["O", "2i", 0.3358, 0.5308, 0.4352], ["O", "2i", 0.4431, 0.4235, 0.9046]], "relaxed_in": "r²SCAN+U+rVV10 (U = 1.7 eV on Mn)", "starting_structure": "a calculated one from the Materials Project"}, "values": {"mean_charges_e": {"Mn": 1.78, "Se": 2.07, "O": -1.14}, "charges_of_unlike_sites_e": {"Mn1": 1.9, "Mn2": 1.88, "Mn3": 1.87, "Mn4": 1.6, "Se1": 2.11, "Se2": 2.07, "Se3": 2.03, "Se4": 2.09, "O1": -1.18, "O2": -1.14, "O3": -1.12, "O4": -1.17, "O5": -1.1, "O6": -1.17, "O7": -1.13, "O8": -1.2, "O9": -1.14, "O10": -1.12, "O11": -1.13, "O12": -1.06}, "mean_basin_volumes_Å3": {"Mn": 8.9, "Se": 15.7, "O": 14.4}}, "ground_state": {"method": "r²SCAN+U+rVV10", "program": "our DFT code", "energy_above_hull_meV_per_atom": 42, "magnetic_order": "ferromagnetic", "kind_of_order_is_decided_in_this_method": false}, "notes_on_the_results": {"notes": ["The remaining notes are on the crystal's structure and ground state.", "The crystal's relaxation moved far from the starting structure.", "The magnetic order is undecided, since the lowest states are too close to rank with confidence.", "The gap depends on the order: in r²SCAN+U+rVV10 and on the same k-points, another state, with opposed spins and no net moment, has a gap that is 0.22 eV wider."]}, "run_times": {"this_property": ["Our DFT code, r²SCAN+U+rVV10 single point with Bader charges (38 atoms, 96 k-points, spin-polarised): 3.1 min on 16 vCPUs (AMD EPYC)."]}}